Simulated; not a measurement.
{"formula": "CrAsS", "space_group": "P2_13", "property": "infrared spectrum", "method": {"name": "r²SCAN, from the harmonic vibrations at Γ and the Born charges, with those charges from Berry phases, and with the electronic permittivity in HSE06", "program": "dft", "known_error": "In our tests of r²SCAN on 200 measured infrared and Raman lines of 41 crystals, half of the frequencies were within 1.6% and nine in ten within 7%, soft ones worst, but no intensity was compared with a measurement; none of those tests was on a magnet."}, "notes": ["In our tests HSE06's electronic permittivity was 5% below the measured one in MnO, and 7 to 25% below PBEsol+U's in four oxides.", "By symmetry, the optical modes are 3A + 3E, seen in Raman spectra alone; and 8T, seen in both Raman and infrared spectra.", "Only a few kinds of bond are examined in naming a mode's motion, so it may also stretch others.", "The lines are at their harmonic, transverse frequencies. Stability away from Γ wasn't calculated. Intensities are areas, averaged over directions and for a mole of the formula as it's written. A relative one has the largest as 100, and is null where symmetry forbids the line. Only the main shares of the kinetic energy are given.", "The remaining notes are on the crystal's structure and ground state.", "r²SCAN can choose the wrong magnetic order, or give one to a crystal that really has none."], "caution": "The crystal's structure or ground state is in some doubt; see the notes after the results.", "values": {"infrared_active_lines": 8, "strongest_line_cm-1": 312, "its_intensity_km_per_mol": 150, "total_intensity_km_per_mol": 275, "highest_polar_longitudinal_frequency_cm-1": 359, "lines": [{"frequency_cm-1": 121, "symmetry": "T", "relative_intensity": 9, "raman_active": true, "kinetic_energy": "As 57%, Cr 28%"}, {"frequency_cm-1": 128, "symmetry": "E", "relative_intensity": null, "raman_active": true, "kinetic_energy": "As 55%, Cr 33%"}, {"frequency_cm-1": 133, "symmetry": "A", "relative_intensity": null, "raman_active": true, "kinetic_energy": "As 65%, Cr 19%, S 16%"}, {"frequency_cm-1": 169, "symmetry": "T", "relative_intensity": 1, "raman_active": true, "kinetic_energy": "As 77%, Cr 15%"}, {"frequency_cm-1": 223, "symmetry": "T", "relative_intensity": 12, "raman_active": true, "kinetic_energy": "As 47%, S 38%, Cr 15%"}, {"frequency_cm-1": 238, "symmetry": "E", "relative_intensity": null, "raman_active": true, "kinetic_energy": "As 43%, S 30%, Cr 28%"}, {"frequency_cm-1": 239, "symmetry": "T", "relative_intensity": 0, "raman_active": true, "kinetic_energy": "Cr 59%, As 27%"}, {"frequency_cm-1": 243, "symmetry": "A", "relative_intensity": null, "raman_active": true, "kinetic_energy": "Cr 80%, As 19%"}, {"frequency_cm-1": 250, "symmetry": "T", "relative_intensity": 4, "raman_active": true, "kinetic_energy": "Cr 68%, As 17%, S 16%"}, {"frequency_cm-1": 296, "symmetry": "T", "relative_intensity": 24, "raman_active": true, "kinetic_energy": "S 66%, Cr 32%"}, {"frequency_cm-1": 297, "symmetry": "E", "relative_intensity": null, "raman_active": true, "kinetic_energy": "S 59%, Cr 40%"}, {"frequency_cm-1": 312, "symmetry": "T", "relative_intensity": 100, "raman_active": true, "kinetic_energy": "Cr 49%, S 46%"}, {"frequency_cm-1": 348, "symmetry": "A", "relative_intensity": null, "raman_active": true, "kinetic_energy": "S 83%, As 16%", "motion": "stretches As–S"}, {"frequency_cm-1": 357, "symmetry": "T", "relative_intensity": 33, "raman_active": true, "kinetic_energy": "S 79%, As 20%", "motion": "stretches As–S"}]}, "structure": {"cell": {"a": 5.951}, "sites": [["Cr", "4a", 0.2578, 0.2578, 0.2578], ["As", "4a", 0.6357, 0.6357, 0.6357], ["S", "4a", 0.8582, 0.8582, 0.8582]], "relaxed_in": "r²SCAN", "starting_structure": "a guess, made by putting other elements into a known structure and scaling its cell"}, "ground_state": {"method": "r²SCAN", "program": "dft", "energy_above_hull_meV_per_atom": 70, "magnetic_order": "ferromagnetic"}, "notes_on_the_results": {"notes": ["The Born charges, as means over directions and each element's atoms, are 0.98 for Cr, 0.33 for As and −1.31 for S. A line's dipole needn't follow from the mean Born charges, since their principal values run from 0.18 to 1.37 for Cr, from −0.17 to 1.35 for As and from −1.61 to −0.72 for S. A flat surface's strongest phonon polariton, at which the permittivity is −1, lies at 318 cm⁻¹.", "The remaining notes are on the crystal's structure and ground state.", "Without a U, the gap in r²SCAN of a compound with moments on an open d shell can be several times too narrow."]}, "run_times": {"this_property": ["r²SCAN finite-difference Γ-point phonons with their ground state (12 atoms, 5×5×5 k-mesh, spin-polarised): 1.7 min on 16 vCPUs (Intel Xeon).", "r²SCAN single point with Berry-phase polarisation (12 atoms, 5×5×5 k-mesh, spin-polarised): 17 s on 4 vCPUs (Intel Xeon).", "r²SCAN single point with Berry-phase polarisation, 6 runs (12 atoms, 5×5×5 k-mesh, spin-polarised): 20 to 44 s each on 16 vCPUs (Intel Xeon), summing to 3.0 min.", "HSE06 single point (12 atoms, 3×3×3 k-mesh, spin-polarised): 36 s on 16 vCPUs (Intel Xeon).", "HSE06 DFPT permittivity and Born charges with their ground state (12 atoms, 3×3×3 k-mesh, 8×8×8 k-mesh for the field's response in a reduced basis, 2×2×2 k-mesh for the exact exchange in that response, spin-polarised): 16 min on 32 vCPUs (Intel Xeon).", "Together these used 10 vCPU-hours."]}}